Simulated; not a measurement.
{"formula": "ZnTiF6", "space_group": "R-3", "property": "band gap's change with temperature", "method": {"name": "the non-adiabatic theory of Allen, Heine and Cardona, with r²SCAN's electrons and harmonic phonons from displaced atoms in a supercell", "program": "VASP 6.6.1, with our DFT code for the Born charges and the electronic permittivity; UPET 0.3.1 for the learned potentials; phonopy 4.13.0 to test the phonons; and our own scripts for the force constants, the longest polar waves and Fröhlich's estimate", "known_error": "In our tests on tetrahedral group IV, III–V and II–VI semiconductors, 12 slopes near 300 K were typically 12% off measurement, mostly too gentle, and 15 zero-point shifts 40% off (most against the values in Miglio et al., arXiv:2011.12765), mostly too large in size, but other crystals may err far more: in LiH the method missed nearly all of the gap's measured fall from 0 to 300 K."}, "notes": ["Each shift, and each change of the cell, is from the static crystal, whose atoms are at rest. A band edge's shift is positive upward in energy. The edges' wave vectors are the ground state's, and a real or warm crystal may order its valleys otherwise. Excitons, spin–orbit coupling and the phonons' anharmonicity are left out.", "The phonons were calculated in one supercell, of 64 atoms and with one wave vector for its electrons, and interpolated to a mesh of 16×16×16, with a correction for longer polar waves.", "A broadening of the levels by 20 meV leaves the polar phonons' part of the slope unsure by about 20%, and usually too steep.", "Fröhlich's binding, αħω, is what the field of the polar phonons alone would give a carrier at its band edge, and is only for comparison. Its mass is the square of the mean of √m over directions and over the edge's bands, a polar phonon's energy from the edge.", "A band edge's k is in the reciprocal vectors of the cell that is given.", "The remaining notes are on the crystal's structure and ground state.", "The gap of a halide in r²SCAN is typically 25 to 35% too narrow, by our tests."], "caution": "Some of these results are doubtful; see the notes after them.", "values": {"slope_at_300_K_meV_per_K": null, "zero_point_shift_meV": null, "shift_at_300_K_meV": null, "change_from_0_to_300_K_meV": null, "band_gap_at_300_K_in_r²SCAN_eV": null, "by_vibrations_at_a_fixed_lattice": {"slope_at_300_K_meV_per_K": -1.76, "zero_point_shift_meV": -1274, "shift_at_300_K_meV": -1565}, "valence_edge_at_a_fixed_lattice": {"at": "the zone-boundary point k = (0.5, 0, 0.5)", "slope_at_300_K_meV_per_K": 0.81, "zero_point_shift_meV": 535, "shift_at_300_K_meV": 655}, "conduction_edge_at_a_fixed_lattice": {"at": "the zone-boundary point k = (0, 0.5, 1)", "slope_at_300_K_meV_per_K": -0.95, "zero_point_shift_meV": -739, "shift_at_300_K_meV": -909}, "frohlich_coupling": {"hole": 7.8, "electron": 14}, "frohlich_binding_meV": {"hole": 468, "electron": 851}, "frohlich_mass_m_e": {"hole": 3.4, "electron": 11}, "mean_electronic_permittivity": 2.5, "mean_static_permittivity": 8.2, "mean_polar_phonon_meV": 60, "mean_phonon_meV": 37, "rms_displacement_along_one_axis_pm": {"F": {"0 K": 6.5, "300 K": 11.8}, "Ti": {"0 K": 4.0, "300 K": 8.3}, "Zn": {"0 K": 4.3, "300 K": 9.2}}}, "structure": {"cell": {"a": 5.147, "c": 13.513}, "sites": [["Zn", "3a", 0, 0, 0], ["Ti", "3b", 0, 0, 0.5], ["F", "18f", 0.0135, 0.4004, 0.2468]], "relaxed_in": "r²SCAN", "starting_structure": "a calculated one from the Materials Project"}, "ground_state": {"method": "r²SCAN", "program": "our DFT code", "energy_above_hull_meV_per_atom": 0, "band_gap_eV": 4.63, "magnetic_order": "none"}, "notes_on_the_results": {"notes": ["Relaxed again for the vibrations, in the same cell, the atoms move by up to 0.01 Å.", "The crystal distorts, or has imaginary modes at rest or under a slight strain, in the learned potential PET-OMAD, which relaxes the structure in place of DFT.", "The thermal expansion is left out, since in the learned potential PET-MAD, which relaxes the structure in place of DFT, the crystal's phonons, averaged over its pulls and pushes, have an imaginary mode of 60i cm⁻¹.", "It may be unstable, or turn so under a slight strain, but a potential can also invent such a mode.", "Without the expansion there are no totals, and the values at a fixed lattice aren't those of a real crystal.", "Halving that mesh moves the shifts at 0 and 300 K by 0 and 0 meV, and the slope by 0.01 meV/K.", "A hole couples so strongly that it may well trap itself, which this theory leaves out.", "Another valley lies close to the conduction edge, and may shift differently.", "An electron couples so strongly that it may well trap itself, which this theory leaves out.", "In VASP's runs for the vibrations, the gap between the wave vectors of the ground state's edges is 4.58 eV before any shift.", "The remaining notes are on the crystal's structure and ground state.", "An estimate puts this formula's other structure higher. It rests on a stored DFT result in ABINIT's r²SCAN, shifted by a fit to the scale of our DFT code's r²SCAN. Only the shift depends on a structure that a learned potential relaxed."]}, "run_times": {"this_property": ["Our DFT code, r²SCAN single point (8 atoms, 98 k-points): 5 s on 4 vCPUs (AMD EPYC).", "Our DFT code, r²SCAN DFPT permittivity and Born charges with their ground state (8 atoms, 98 k-points, further k-points of its own for the field's response): 8 s on 16 vCPUs (AMD EPYC).", "The learned potential PET-OMAD, relaxation, and quasi-harmonic phonons in supercells (8-atom unit cell): 2.1 min on 4 vCPUs (Intel Xeon).", "The learned potential PET-MAD, relaxation, and quasi-harmonic phonons in supercells (8-atom unit cell): 2.2 min on 4 vCPUs (AMD EPYC).", "Our DFT code, r²SCAN single point with band energies, 6 runs (8 atoms, 98 k-points): from 5 s (bands at 3 k-points) to 6 s (bands at 10 k-points) on 4 vCPUs (AMD EPYC), summing to 32 s."]}}